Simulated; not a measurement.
{"material": "amorphous Zn₅₃Sn₂₈Ga₁₉ oxide", "family": "amorphous oxide semiconductors", "design": {"base": "Zn", "second": "Sn", "second_percent": 28, "third": "Ga", "third_percent": 19, "fourth": null, "fourth_percent": 0}, "nominal_atomic_percent": {"Ga": 8.0, "O": 57.89, "Sn": 11.79, "Zn": 22.32}, "method": "One cell of this glass, which learned potentials quenched from the melt and DFT then relaxed. One cell's values scatter about the glass's. Springs kept the hot anions from pairing. So fast a quench leaves more disorder than a real glass has, and the composition may really crystallise or unmix. VASP then calculated the cells in r²SCAN+rVV10 at one k-point, without spin. A cell counts as relaxed if no force is over 0.15 eV/Å. A learned potential proposes how the ions follow a strain or a field, and directions in which it slides are pinned. That can leave one cell's modulus a fifth too high. The moduli are Voigt's averages, an upper bound. Neighbours are counted within 1.32 times the cation's usual distance to its three nearest anions, and their means are over the cations. The mean bond length averages each kind of bond's median. The formation energy is from the elements' crystals and molecules, whose runs had their own cutoff and k-meshes, with no correction. The electrons' responses are plain r²SCAN's. The spectrum is of independent electrons on a finer mesh, with the empty bands raised by HSE06's shift. Tauc's line is fitted where α is 30,000 to 200,000 per cm, and no gap is given where it ends well below the cells' lowest transitions. The index is at 633 nm, from ε∞ in a finite field, with that spectrum's dispersion.", "check_against_measurements": {"summary": "Against measurements on dense films and bulk glasses of oxides and oxynitrides, this method's mean error, and its root-mean-square error in a change, were: density 1% low and 5% (45 cases); Young's modulus 18% low and 21% (29 cases); index 1% high and 3% (34 cases); dielectric constant κ 3% low and 37% (76 cases); Tauc gap 13% low and 23% (31 cases, and 1 with no value). Over amorphous materials of all sorts, they were 1% high and 2% for 50 bond lengths, and 1% high and 13% for 53 coordination numbers. No formation energy or thermal conductivity was compared.", "properties": {"density": {"bar": "met", "least_change_taken_as_resolved": "12%"}, "Young's modulus": {"bar": "missed, with an error in a change of 21% (23% among films), against a bar of 11% and 64% for predicting no change", "least_change_taken_as_resolved": "26%"}, "refractive index": {"bar": "missed, with an error in a change of 4.1% among films, against a bar of 3.5% and 19% for predicting no change", "least_change_taken_as_resolved": "7%"}, "dielectric constant κ": {"bar": "missed, with an error in a change of 37% (45% among films), against a bar of 15% and 90% for predicting no change", "least_change_taken_as_resolved": "57%"}, "mean bond length": {"bar": "missed, with an error in a change of 2.7% among films, against a bar of 2% and 22% for predicting no change", "least_change_taken_as_resolved": "4%"}, "mean coordination number": {"bar": "missed, with an error in a change of 13% (15% among films), against a bar of 10% and 69% for predicting no change", "least_change_taken_as_resolved": "17%"}}}, "atoms_in_the_cell": {"Ga": 8, "O": 59, "Sn": 12, "Zn": 23}, "density_g_per_cm3": 5.848, "youngs_modulus_gpa": 110.854, "mean_coordination": 4.721, "mean_bond_length_angstrom": 1.99, "formation_energy_ev_per_atom": -1.711, "bulk_modulus_gpa": 107.948, "shear_modulus_gpa": 41.71, "failures": [], "structure_from_the_learned_potential": {"cubic_cell_side_angstrom": 10.829, "positions_angstrom": {"Ga": [[0.3, 7.917, 1.355], [4.964, 1.205, 3.989], [5.954, 4.763, 10.069], [5.213, 8.883, 3.492], [10.225, 6.411, 3.884], [4.186, 6.25, 8.215], [4.894, 6.055, 5.373], [4.81, 3.915, 3.608]], "O": [[4.389, 3.871, 10.169], [0.811, 8.38, 4.946], [10.654, 0.892, 6.637], [7.85, 8.629, 10.267], [4.016, 4.466, 2.076], [3.63, 0.788, 0.548], [3.323, 2.072, 8.268], [9.596, 2.587, 10.615], [9.159, 5.626, 10.786], [0.749, 6.693, 2.686], [6.334, 5.901, 0.728], [2.025, 3.331, 0.476], [4.542, 0.907, 5.772], [1.368, 6.604, 7.36], [6.852, 8.15, 2.728], [8.831, 5.481, 3.201], [4.112, 4.183, 5.346], [4.5, 7.306, 6.7], [10.719, 9.03, 7.34], [0.716, 4.622, 9.242], [6.172, 3.22, 7.158], [8.042, 3.355, 1.972], [1.611, 9.041, 2.103], [5.938, 6.011, 8.742], [7.882, 8.439, 7.412], [0.204, 7.705, 10.349], [9.48, 10.454, 9.365], [5.198, 9.132, 0.264], [3.567, 2.191, 3.175], [0.236, 0.24, 1.153], [2.956, 6.274, 4.71], [3.59, 9.247, 4.58], [3.287, 4.692, 7.633], [6.078, 9.117, 5.184], [9.079, 7.429, 5.069], [3.281, 7.007, 9.584], [9.351, 2.985, 7.893], [6.078, 2.703, 4.155], [4.017, 7.797, 2.511], [5.43, 10.652, 2.855], [8.958, 10.339, 4.388], [7.396, 3.589, 9.804], [1.527, 3.222, 5.68], [7.756, 0.237, 1.362], [6.778, 5.674, 5.848], [1.161, 0.325, 4.239], [1.017, 1.595, 9.556], [9.662, 8.897, 1.929], [2.614, 10.116, 7.091], [6.794, 0.777, 9.866], [0.038, 5.526, 5.396], [2.191, 9.736, 9.826], [5.594, 5.731, 3.667], [9.245, 6.164, 8.085], [8.903, 2.833, 5.131], [5.275, 9.637, 8.265], [0.248, 2.719, 2.65], [5.777, 2.117, 1.181], [7.683, 0.523, 7.238]], "Sn": [[0.961, 10.168, 5.962], [10.405, 7.175, 6.645], [7.411, 9.937, 8.668], [0.486, 2.148, 0.699], [7.708, 2.158, 0.486], [3.857, 2.811, 0.99], [1.994, 5.14, 6.06], [2.332, 7.904, 3.666], [4.48, 9.559, 6.4], [4.321, 2.747, 6.772], [9.572, 4.339, 9.337], [5.582, 0.139, 0.794]], "Zn": [[6.608, 7.864, 0.716], [9.251, 10.119, 0.407], [1.451, 6.408, 9.362], [2.173, 10.37, 0.842], [7.283, 6.587, 7.472], [8.053, 5.196, 1.447], [7.995, 9.09, 5.596], [0.386, 9.366, 9.192], [10.232, 1.235, 8.552], [2.486, 0.481, 8.758], [10.535, 2.945, 6.252], [1.686, 2.19, 3.915], [4.746, 6.195, 1.874], [7.994, 9.722, 2.85], [2.311, 3.455, 9.249], [10.783, 10.311, 3.016], [7.389, 6.53, 4.074], [7.188, 3.702, 5.548], [3.947, 8.832, 9.62], [9.371, 3.325, 3.321], [7.328, 2.174, 8.227], [8.814, 0.921, 5.692], [9.11, 7.278, 9.796]]}}, "structure_relaxed_by_dft": {"cubic_cell_side_angstrom": 10.795, "positions_angstrom": {"Ga": [[0.291, 7.869, 1.343], [4.958, 1.193, 3.97], [5.939, 4.752, 10.032], [5.193, 8.848, 3.475], [10.198, 6.395, 3.877], [4.171, 6.231, 8.201], [4.877, 6.035, 5.351], [4.793, 3.902, 3.583]], "O": [[4.373, 3.855, 10.122], [0.799, 8.348, 4.925], [10.626, 0.898, 6.613], [7.822, 8.61, 10.235], [3.96, 4.464, 2.067], [3.603, 0.791, 0.529], [3.348, 2.047, 8.264], [9.565, 2.583, 10.584], [9.146, 5.619, 10.766], [0.765, 6.643, 2.671], [6.309, 5.884, 0.727], [2.007, 3.339, 0.464], [4.546, 0.887, 5.76], [1.379, 6.601, 7.342], [6.838, 8.115, 2.725], [8.803, 5.453, 3.2], [4.101, 4.166, 5.33], [4.468, 7.294, 6.681], [10.676, 9.008, 7.315], [0.709, 4.601, 9.183], [6.149, 3.229, 7.141], [8.008, 3.336, 1.973], [1.588, 9.015, 2.102], [5.932, 6.007, 8.711], [7.872, 8.414, 7.393], [0.2, 7.682, 10.298], [9.434, 10.433, 9.328], [5.18, 9.096, 0.277], [3.556, 2.179, 3.157], [0.214, 0.235, 1.158], [2.942, 6.249, 4.688], [3.576, 9.208, 4.569], [3.275, 4.669, 7.621], [6.069, 9.093, 5.169], [9.05, 7.41, 5.057], [3.285, 6.955, 9.608], [9.312, 2.978, 7.862], [6.076, 2.691, 4.137], [3.989, 7.775, 2.482], [5.412, 10.61, 2.827], [8.963, 10.316, 4.367], [7.385, 3.586, 9.774], [1.542, 3.2, 5.679], [7.73, 0.232, 1.354], [6.757, 5.663, 5.818], [1.18, 0.32, 4.226], [1.017, 1.574, 9.529], [9.615, 8.841, 1.923], [2.608, 10.078, 7.074], [6.755, 0.784, 9.83], [0.04, 5.493, 5.392], [2.18, 9.682, 9.805], [5.567, 5.718, 3.633], [9.213, 6.134, 8.059], [8.882, 2.834, 5.115], [5.26, 9.608, 8.253], [0.254, 2.716, 2.643], [5.75, 2.121, 1.181], [7.64, 0.522, 7.2]], "Sn": [[0.958, 10.138, 5.944], [10.372, 7.152, 6.636], [7.384, 9.91, 8.64], [0.484, 2.141, 0.696], [7.681, 2.147, 0.485], [3.835, 2.812, 0.979], [1.992, 5.125, 6.047], [2.319, 7.874, 3.648], [4.468, 9.525, 6.387], [4.31, 2.723, 6.751], [9.534, 4.33, 9.309], [5.554, 0.143, 0.777]], "Zn": [[6.602, 7.837, 0.721], [9.23, 10.079, 0.406], [1.45, 6.387, 9.348], [2.156, 10.338, 0.848], [7.26, 6.574, 7.435], [8.025, 5.181, 1.45], [7.984, 9.072, 5.58], [0.379, 9.35, 9.16], [10.197, 1.239, 8.522], [2.493, 0.465, 8.745], [10.508, 2.948, 6.239], [1.686, 2.187, 3.907], [4.704, 6.176, 1.838], [7.967, 9.699, 2.847], [2.306, 3.442, 9.205], [10.741, 10.273, 3.021], [7.358, 6.517, 4.047], [7.176, 3.701, 5.526], [3.93, 8.786, 9.611], [9.348, 3.326, 3.31], [7.306, 2.179, 8.196], [8.781, 0.934, 5.671], [9.07, 7.26, 9.758]]}}, "run_times": ["melt and quench on the learned potential PET-MAD-S 1.6 (with VASP's single points, to correct its pressure), 6 runs (100 to 102 atoms): 2,121 to 4,266 s each on 16 vCPUs (AMD EPYC, Intel Xeon).", "r²SCAN+rVV10 relaxation in VASP, 6 runs (100 to 102 atoms): 666 to 1,482 s each on 16 vCPUs (AMD EPYC, Intel Xeon).", "r²SCAN response to a field in VASP, 4 runs (100 to 102 atoms): 1,512 to 3,418 s each on 16 vCPUs (AMD EPYC, Intel Xeon).", "r²SCAN+rVV10 force constants in VASP, 4 runs (100 to 102 atoms): 1,932 to 2,142 s each on 16 vCPUs (AMD EPYC, Intel Xeon).", "r²SCAN+rVV10 elastic constants in VASP, 6 runs (100 to 102 atoms): 2,326 to 5,575 s each on 16 vCPUs (AMD EPYC, Intel Xeon).", "HSE06 levels in VASP, 4 runs (100 to 102 atoms): 216 to 443 s each on 16 vCPUs (AMD EPYC, Intel Xeon).", "r²SCAN optical spectrum in VASP, 4 runs (100 to 102 atoms): 1,332 to 2,548 s each on 16 vCPUs (AMD EPYC, Intel Xeon)."]}